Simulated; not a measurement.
{"formula": "SrMg2O3", "space_group": "Immm", "property": "effective masses", "method": {"name": "r²SCAN without spin–orbit coupling or phonons, as the bare bands' conductivity masses, averaged over each edge's carriers at 300 K", "program": "The DFT code and BoltzTraP2 26.3.1", "known_error": "In our tests against HSE06 with spin–orbit coupling, r²SCAN's mean masses were 8% off for the electrons of 12 semiconductors and 13% off for the holes of nine, which were mostly too light."}, "notes": ["A carrier's mass is the harmonic mean over directions.", "The distance to the next band is the least at one k-point, among the states within 0.1 eV of the edge.", "The remaining notes are on the crystal's structure and ground state.", "The gap in r²SCAN is typically 20 to 30% too narrow, by our tests."], "values": {"electron_mass_mₑ": 0.44, "electron_masses_by_direction_mₑ": {"along a": 0.36, "along c": 0.48, "along b": 0.5}, "electron_density_of_states_mass_mₑ": 0.43, "effective_density_of_conduction_states_at_300_K_per_cm3": 7.1e+18, "conduction_bottom_at": "Γ", "distance_to_the_next_conduction_band_eV": 1.64, "hole_mass_mₑ": 1.1, "hole_masses_by_direction_mₑ": {"along b": 0.58, "along c": 1.9, "along a": 2.2}, "hole_density_of_states_mass_mₑ": 1.3, "effective_density_of_valence_states_at_300_K_per_cm3": 3.6e+19, "valence_top_at": "Γ", "distance_to_the_next_valence_band_eV": 0.2}, "structure": {"cell": {"a": 3.354, "b": 4.139, "c": 10.55}, "sites": [["Sr", "2a", 0, 0, 0], ["Mg", "4i", 0, 0, 0.3104], ["O", "2c", 0.5, 0.5, 0], ["O", "4j", 0.5, 0, 0.2014]], "relaxed_in": "r²SCAN", "starting_structure": "a calculated one from the Open Quantum Materials Database"}, "ground_state": {"method": "r²SCAN", "program": "dft", "energy_above_hull_meV_per_atom": 70, "magnetic_order": "none"}, "notes_on_the_results": {"notes": ["The remaining notes are on the crystal's structure and ground state.", "The crystal's relaxation began in space group Pmmn with 12 atoms in the primitive cell, and ended within 0.03 Å of the higher symmetry of space group Immm."]}, "run_times": {"this_property": ["r²SCAN single point with band energies, 5 runs (6 atoms, 144 k-points): from 5 s (bands at 183 k-points) to 10 s (bands at 320 k-points) on 4 vCPUs (AMD EPYC), summing to 36 s.", "BoltzTraP2, band interpolation and Boltzmann transport (6 atoms, 3 bands, 432 irreducible k-points): 11 s on 4 vCPUs (AMD EPYC).", "Together these used 3.1 vCPU-minutes."]}}